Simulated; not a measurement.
{"formula": "Mg8RuGa2", "space_group": "C2/m", "property": "optical response and colour of a metal", "method": {"name": "r²SCAN", "program": "dft", "known_error": "In our tests on 21 metals, its reflectance near 633 nm missed the measured one by 4 percentage points in the median, but by 19 to 28 in copper, TiN and AuAl₂, and in an earlier test by 38 in VN."}, "notes": ["The spectrum is that of independent particles, without local fields or spin–orbit coupling. The free electrons' damping isn't calculated, but taken as 0.1 eV. The transitions between bands are smeared by 0.1 eV, and their lifetimes, which would smooth peaks and dips, are left out.", "A reflectance is a flat surface's at normal incidence, and the colour is that of its mirror reflection in daylight. They and ε are means over polarisations. The film is free-standing and has that mean ε, and the sunlight is AM1.5G. The sphere is far smaller than the wavelength, and a value for a range is a mean over photon energy.", "The lowest plasmon is taken as the first energy at which ε₁ rises through zero with an ε₂ under 2, or under 5 if that zero is sharp. The strongest peak of energy loss can lie far higher. Over 8 eV ε₁ often grazes zero, so the plasmon can be many eV wide, and another zero could have counted. Its energy hasn't been tested against measurement."], "values": {"unscreened_plasma_energy_of_free_electrons_eV": 4.45, "least_unscreened_plasma_energy_over_polarisations_eV": 4.1, "polarisation_of_plasmon_and_onset": "in the direction in which the crystal conducts best", "lowest_plasmon_eV": 12.62, "interband_onset_eV": null, "reflectance_percent": {"450 nm": 67, "550 nm": 63, "633 nm": 62, "650 nm": 62}, "permittivity_at_633_nm": {"ε1": -5.4, "ε2": 27}, "interband_ε2": {"0.5 eV": 70, "0.75 eV": 40, "1 eV": 33, "1.25 eV": 28, "1.5 eV": 32, "2 eV": 26, "3 eV": 15, "5 eV": 2.9}, "plasmonic_quality_−ε1/ε2_at_633_nm": 0.2, "colour_CIELAB": {"L*": 84, "a*": -1, "b*": -3, "C*": 3}, "sunlight_absorbed_by_an_opaque_piece_percent": 34, "daylight_through_a_10_nm_film_percent": 16, "width_of_hyperbolic_range_eV": 0.0, "absorption_of_a_small_sphere_in_water_um2_per_um3": {"400 to 700 nm": 11, "700 to 1350 nm": 4.5}, "mean_interband_ε2_from_800_to_2500_nm": 37}, "structure": {"cell": {"a": 15.221, "b": 4.522, "c": 6.805, "beta": 114.22}, "sites": [["Mg", "4i", 0.1059, 0, 0.4277], ["Mg", "4i", 0.1595, 0, 0.9184], ["Mg", "4i", 0.3243, 0, 0.7625], ["Mg", "4i", 0.479, 0, 0.2124], ["Ru", "2a", 0, 0, 0], ["Ga", "4i", 0.3129, 0, 0.3249]], "relaxed_in": "r²SCAN", "starting_structure": "a calculated one from the Alexandria database"}, "ground_state": {"method": "r²SCAN", "program": "dft", "energy_above_hull_meV_per_atom": 58, "magnetic_order": "none"}, "notes_on_the_results": {"notes": ["The free electrons' plasma energy is 4.45 eV (4.7 along b, 4.6 at 32° from c and 4.1 at 56° from a). The plasmon is given for light polarised in the direction in which the crystal conducts best. That polarisation's ε₁ first rises through zero at 1.27 eV, but with an ε₂ of 29 that is too damped to count as a plasmon. The lowest zero that is sharp, or has little loss, is the plasmon at 12.62 eV.", "For light polarised in the direction in which the crystal conducts best, the ε₂ of the transitions between bands is already over 1 at 0.3 eV, the lowest energy that is looked at, so no onset is given. A clear window, in which it stays under 1 just above the plasmon, is looked for only where the plasmon lies under 5 eV.", "At 633 nm, depending on the polarisation, the reflectance runs from 61 to 64%, a contrast of 2 points by the unrounded values.", "The absorption of a small sphere of it in water has no strong, clear peak between 0.5 and 5 eV, but rises to 134 μm² per μm³ by 5 eV. The sphere's plasmon needs ε₁ near −3.5 and a small ε₂.", "From 1.28 eV to 1.56 eV, ε₁ is negative for one polarisation and positive for another. But to count as hyperbolic it has to be larger in size than ε₂ in both, and no such range is 0.05 eV wide. Within that stretch it comes nearest at 1.40 eV, where ε is −3.3 + 31i along c and 3.5 + 32i along b."]}, "run_times": {"this_property": ["r²SCAN single point with independent-particle optics (11 atoms, 320 k-points, 80-point k-mesh for the optics, 129 bands, k·p interpolation between the k-points): 30 s on 16 vCPUs (AMD EPYC)."]}}